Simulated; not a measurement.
{"formula": "CsBiO2", "space_group": "C2/c", "property": "infrared spectrum", "method": {"name": "r²SCAN, from the harmonic vibrations at Γ and the Born charges", "program": "dft", "known_error": "In our tests of r²SCAN on 200 measured infrared and Raman lines of 41 crystals, half of the frequencies were within 1.6% and nine in ten within 7%, soft ones worst, but no intensity was compared with a measurement."}, "notes": ["By symmetry, the optical modes are 5Ag + 7Bg, seen in Raman spectra alone; and 4Au + 5Bu, seen in infrared spectra alone.", "Only a few kinds of bond are examined in naming a mode's motion, so it may also stretch others.", "The lines are at their harmonic, transverse frequencies. Stability away from Γ wasn't calculated. Intensities are areas, averaged over directions and for a mole of the formula as it's written. A relative one has the largest as 100, and is null where symmetry forbids the line. Brackets give the direction of the field that is absorbed. Only the main shares of the kinetic energy are given.", "The values leave out spin–orbit coupling."], "values": {"infrared_active_lines": 9, "strongest_line_cm-1": 221, "its_intensity_km_per_mol": 1123, "total_intensity_km_per_mol": 2155, "highest_polar_longitudinal_frequency_cm-1": 595, "lines": [{"frequency_cm-1": 48, "symmetry": "Bg", "relative_intensity": null, "raman_active": true, "kinetic_energy": "Bi 81%, O 18%"}, {"frequency_cm-1": 60, "symmetry": "Bg", "relative_intensity": null, "raman_active": true, "kinetic_energy": "Cs 97%"}, {"frequency_cm-1": 63, "symmetry": "Bu (⊥ b)", "relative_intensity": 0, "raman_active": false, "kinetic_energy": "Cs 62%, Bi 35%"}, {"frequency_cm-1": 68, "symmetry": "Au (∥ b)", "relative_intensity": 2, "raman_active": false, "kinetic_energy": "Cs 64%, Bi 31%"}, {"frequency_cm-1": 70, "symmetry": "Ag", "relative_intensity": null, "raman_active": true, "kinetic_energy": "Cs 100%"}, {"frequency_cm-1": 80, "symmetry": "Bg", "relative_intensity": null, "raman_active": true, "kinetic_energy": "Cs 99%"}, {"frequency_cm-1": 81, "symmetry": "Bu (⊥ b)", "relative_intensity": 3, "raman_active": false, "kinetic_energy": "Cs 63%, Bi 31%"}, {"frequency_cm-1": 124, "symmetry": "Ag", "relative_intensity": null, "raman_active": true, "kinetic_energy": "Bi 84%, O 16%"}, {"frequency_cm-1": 126, "symmetry": "Bu (⊥ b)", "relative_intensity": 15, "raman_active": false, "kinetic_energy": "O 94%"}, {"frequency_cm-1": 133, "symmetry": "Bg", "relative_intensity": null, "raman_active": true, "kinetic_energy": "O 58%, Bi 40%"}, {"frequency_cm-1": 145, "symmetry": "Bg", "relative_intensity": null, "raman_active": true, "kinetic_energy": "Bi 68%, O 31%"}, {"frequency_cm-1": 195, "symmetry": "Ag", "relative_intensity": null, "raman_active": true, "kinetic_energy": "O 88%"}, {"frequency_cm-1": 221, "symmetry": "Bu (⊥ b)", "relative_intensity": 100, "raman_active": false, "kinetic_energy": "O 90%", "motion": "stretches Bi–O"}, {"frequency_cm-1": 272, "symmetry": "Au (∥ b)", "relative_intensity": 6, "raman_active": false, "kinetic_energy": "O 94%"}, {"frequency_cm-1": 336, "symmetry": "Bg", "relative_intensity": null, "raman_active": true, "kinetic_energy": "O 97%", "motion": "stretches Bi–O"}, {"frequency_cm-1": 359, "symmetry": "Au (∥ b)", "relative_intensity": 2, "raman_active": false, "kinetic_energy": "O 99%", "motion": "stretches Bi–O"}, {"frequency_cm-1": 381, "symmetry": "Ag", "relative_intensity": null, "raman_active": true, "kinetic_energy": "O 100%", "motion": "stretches Bi–O"}, {"frequency_cm-1": 469, "symmetry": "Bu (⊥ b)", "relative_intensity": 47, "raman_active": false, "kinetic_energy": "O 90%", "motion": "stretches Bi–O"}, {"frequency_cm-1": 495, "symmetry": "Bg", "relative_intensity": null, "raman_active": true, "kinetic_energy": "O 94%", "motion": "stretches Bi–O"}, {"frequency_cm-1": 541, "symmetry": "Ag", "relative_intensity": null, "raman_active": true, "kinetic_energy": "O 96%", "motion": "stretches Bi–O"}, {"frequency_cm-1": 567, "symmetry": "Au (∥ b)", "relative_intensity": 17, "raman_active": false, "kinetic_energy": "O 94%", "motion": "stretches Bi–O"}]}, "structure": {"cell": {"a": 8.308, "b": 9.403, "c": 5.976, "beta": 122.69}, "sites": [["Cs", "4e", 0, 0.1417, 0.25], ["Bi", "4e", 0, 0.5869, 0.25], ["O", "8f", 0.1752, 0.4469, 0.208]], "relaxed_in": "r²SCAN", "starting_structure": "a calculated one from the Materials Project"}, "ground_state": {"method": "r²SCAN", "program": "dft", "energy_above_hull_meV_per_atom": 0, "magnetic_order": "none"}, "notes_on_the_results": {"notes": ["The Born charges, as means over directions and each element's atoms, are 1.37 for Cs, 2.84 for Bi and −2.11 for O. A line's dipole needn't follow from the mean Born charges, since their principal values run from 1.10 to 1.67 for Cs, from 1.61 to 5.03 for Bi and from −3.31 to −1.09 for O.", "The remaining notes are on the crystal's structure and ground state.", "Without spin–orbit coupling, a wide gap in r²SCAN of an oxide of Bi is typically within about 10% of the measured edge of absorption."]}, "run_times": {"this_property": ["r²SCAN DFPT Γ-point phonons, permittivity and Born charges with their ground state (8 atoms, 80 k-points, further k-points of its own for the field's response): 25 s on 16 vCPUs (Intel Xeon)."]}}